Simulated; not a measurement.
{"formula": "Cu3P8S6Cl3", "space_group": "Pnma", "property": "orbital make-up of the electronic states", "method": {"name": "r²SCAN, with Löwdin's projections of the states", "program": "our DFT code", "known_error": "In our tests on 61 crystals, our DFT code and VASP agreed within 0.05 eV on a centre and 1 point on a share nine times in ten, but another choice of orbitals often changes a share by 10 to 60% of itself, and typically moves a centre by 0.1 eV, or by 0.3 for an early metal's d and 0.7 for a metal's p."}, "notes": ["Our DFT code projects the states on free atoms' orbitals, made orthogonal by Löwdin's method, and our own script averages over energy, so counts and shares are approximate.", "A shell's centre is the mean energy of the middle 80% of its filled states, over all its element's atoms, and its marks are the means around their 10% and 90% points. Its count includes its share of the bonds, so a formally empty shell has one too.", "Energies are from the valence-band top, and states are counted down to −12 eV, or −17 for P 3p, S 3p and Cl 3p. A shell may have gaps between its marks, so its centre is a mean and needn't be a level. Weight in a distant band can pull a mark far out, and the centre too.", "The shares of the highest filled and the lowest empty state are means over any states that are degenerate with them. Those within 0.3 eV can differ, since a flatter band nearby can outweigh that state.", "The rest of the states lies in shells that aren't named, such as most elements' outer s, or in no orbital, as between the atoms. Most metals' empty p shells aren't projected on, so their neighbours' counts and shares take in part of that weight.", "The remaining notes are on the crystal's structure and ground state.", "r²SCAN puts Cu's and Ag's filled d levels too high, so such a compound's gap is typically 0.6 to 1.1 eV too narrow, and can close."], "values": {"filled_shells": {"Cu 3d": {"electrons_per_atom": 9.7, "centre_eV": -1.74, "lower_mark_eV": -3.7, "upper_mark_eV": -0.5}, "P 3p": {"electrons_per_atom": 3.2, "centre_eV": null, "lower_mark_eV": null, "upper_mark_eV": -1.1}, "S 3p": {"electrons_per_atom": 4.3, "centre_eV": null, "lower_mark_eV": null, "upper_mark_eV": -1.5}, "Cl 3p": {"electrons_per_atom": 5.6, "centre_eV": -2.86, "lower_mark_eV": -4.5, "upper_mark_eV": -0.7}}, "shares_within_0.3_eV_of_the_valence_band_top_percent": {"Cu 3d": 47, "P 3p": 21, "Cl 3p": 21, "S 3p": 5, "the rest": 6}, "shares_within_0.3_eV_of_the_conduction_band_bottom_percent": {"S 3p": 41, "P 3p": 28, "Cu 3d": 2, "Cl 3p": 1, "the rest": 28}, "shares_of_the_highest_filled_state_percent": {"Cu 3d": 45, "Cl 3p": 22, "P 3p": 22, "S 3p": 4, "the rest": 6}, "shares_of_the_lowest_empty_state_percent": {"S 3p": 40, "P 3p": 29, "Cu 3d": 2, "Cl 3p": 1, "the rest": 29}}, "structure": {"cell": {"a": 6.28, "b": 26.41, "c": 11.399}, "sites": [["Cu", "4c", 0.1943, 0.25, 0.1427], ["Cu", "8d", 0.2309, 0.0021, 0.3559], ["P", "8d", 0.0933, 0.1794, 0.0538], ["P", "8d", 0.1439, 0.0695, 0.9313], ["P", "8d", 0.1372, 0.5701, 0.9499], ["P", "8d", 0.1611, 0.6058, 0.131], ["S", "8d", 0.0796, 0.6304, 0.8363], ["S", "8d", 0.1084, 0.6825, 0.0947], ["S", "8d", 0.1685, 0.6299, 0.4899], ["Cl", "4c", 0.0592, 0.25, 0.3319], ["Cl", "8d", 0.1308, 0.5092, 0.6669]], "relaxed_in": "r²SCAN", "starting_structure": "a calculated one from the Materials Project"}, "ground_state": {"method": "r²SCAN", "program": "our DFT code", "energy_above_hull_meV_per_atom": 0, "magnetic_order": "none"}, "notes_on_the_results": {"notes": ["Part of P 3p lies far down, among the s bands, which pull its lower mark down to −11.9 eV, and can pull its centre too, which comes out at −4.65 eV, so neither is given as a value.", "Part of S 3p lies far down, among the s bands, which pull its lower mark down to −8.5 eV, and can pull its centre too, which comes out at −3.75 eV, so neither is given as a value."]}, "run_times": {"this_property": ["Our DFT code, r²SCAN single point with density of states (80 atoms, 36 k-points, 135-point k-mesh for the density of states): 8.8 min on 16 vCPUs (Intel Xeon)."]}}